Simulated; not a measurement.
{"formula": "C11H16N2O5S", "space_group": "P-1", "property": "electric field gradients and quadrupole couplings", "method": {"name": "r²SCAN+rVV10", "program": "dft", "known_error": "In our tests on 74 crystals, 83 quadrupole couplings of various elements lay typically 10% from the measured ones, and within 25% four times in five, though small ones can be far off."}, "notes": ["The gradients are for atoms at rest. Vzz is the tensor's principal value of largest size. A coupling is the size of eQVzz/h, for the isotope's tabulated quadrupole moment Q (Stone, IAEA, INDC(NDS)-0833, 2021). A site's number counts its element's sites in the structure's order.", "Our tests had no ²H, and no ¹⁴N in a molecule. Where water or a CH₃, NH₃ or NH₄ group turns, a measured coupling is an average, and can be far smaller.", "The remaining notes are on the crystal's structure and ground state.", "In a crystal of molecules, the gap in r²SCAN+rVV10 was typically 35 to 45% narrower than by G₀W₀ in our tests."], "caution": "Some of these results are doubtful; see the notes after them.", "values": {"sites": {"C1": {"Vzz_1e21_V_per_m2": 2.18, "asymmetry": 0.07}, "C2": {"Vzz_1e21_V_per_m2": 0.96, "asymmetry": 0.33}, "C3": {"Vzz_1e21_V_per_m2": 3.63, "asymmetry": 0.58}, "C4": {"Vzz_1e21_V_per_m2": 2.54, "asymmetry": 0.2}, "C5": {"Vzz_1e21_V_per_m2": -2.83, "asymmetry": 0.28}, "C6": {"Vzz_1e21_V_per_m2": 3.15, "asymmetry": 0.29}, "C7": {"Vzz_1e21_V_per_m2": 3.05, "asymmetry": 0.15}, "C8": {"Vzz_1e21_V_per_m2": 2.65, "asymmetry": 0.5}, "C9": {"Vzz_1e21_V_per_m2": 2.67, "asymmetry": 0.3}, "C10": {"Vzz_1e21_V_per_m2": -3.16, "asymmetry": 0.67}, "C11": {"Vzz_1e21_V_per_m2": 2.16, "asymmetry": 0.02}, "H1": {"Vzz_1e21_V_per_m2": 2.79, "asymmetry": 0.04, "isotope": "2H", "quadrupole_coupling_size_MHz": 0.193, "highest_NQR_line_MHz": 0.147}, "H2": {"Vzz_1e21_V_per_m2": 2.73, "asymmetry": 0.02, "isotope": "2H", "quadrupole_coupling_size_MHz": 0.188, "highest_NQR_line_MHz": 0.142}, "H3": {"Vzz_1e21_V_per_m2": 2.72, "asymmetry": 0.03, "isotope": "2H", "quadrupole_coupling_size_MHz": 0.188, "highest_NQR_line_MHz": 0.142}, "H4": {"Vzz_1e21_V_per_m2": 2.78, "asymmetry": 0.04, "isotope": "2H", "quadrupole_coupling_size_MHz": 0.192, "highest_NQR_line_MHz": 0.146}, "H5": {"Vzz_1e21_V_per_m2": 2.63, "asymmetry": 0.08, "isotope": "2H", "quadrupole_coupling_size_MHz": 0.182, "highest_NQR_line_MHz": 0.14}, "H6": {"Vzz_1e21_V_per_m2": 2.8, "asymmetry": 0.04, "isotope": "2H", "quadrupole_coupling_size_MHz": 0.193, "highest_NQR_line_MHz": 0.147}, "H7": {"Vzz_1e21_V_per_m2": 2.68, "asymmetry": 0.25, "isotope": "2H", "quadrupole_coupling_size_MHz": 0.185, "highest_NQR_line_MHz": 0.15}, "H8": {"Vzz_1e21_V_per_m2": 2.75, "asymmetry": 0.08, "isotope": "2H", "quadrupole_coupling_size_MHz": 0.19, "highest_NQR_line_MHz": 0.146}, "H9": {"Vzz_1e21_V_per_m2": 3.03, "asymmetry": 0.19, "isotope": "2H", "quadrupole_coupling_size_MHz": 0.21, "highest_NQR_line_MHz": 0.167}, "H10": {"Vzz_1e21_V_per_m2": 2.91, "asymmetry": 0.03, "isotope": "2H", "quadrupole_coupling_size_MHz": 0.201, "highest_NQR_line_MHz": 0.152}, "H11": {"Vzz_1e21_V_per_m2": 2.89, "asymmetry": 0.04, "isotope": "2H", "quadrupole_coupling_size_MHz": 0.2, "highest_NQR_line_MHz": 0.152}, "H12": {"Vzz_1e21_V_per_m2": 2.8, "asymmetry": 0.02, "isotope": "2H", "quadrupole_coupling_size_MHz": 0.193, "highest_NQR_line_MHz": 0.146}, "H13": {"Vzz_1e21_V_per_m2": 2.61, "asymmetry": 0.09, "isotope": "2H", "quadrupole_coupling_size_MHz": 0.181, "highest_NQR_line_MHz": 0.139}, "H14": {"Vzz_1e21_V_per_m2": 2.71, "asymmetry": 0.03, "isotope": "2H", "quadrupole_coupling_size_MHz": 0.187, "highest_NQR_line_MHz": 0.142}, "H15": {"Vzz_1e21_V_per_m2": 2.76, "asymmetry": 0.03, "isotope": "2H", "quadrupole_coupling_size_MHz": 0.191, "highest_NQR_line_MHz": 0.144}, "H16": {"Vzz_1e21_V_per_m2": 2.73, "asymmetry": 0.03, "isotope": "2H", "quadrupole_coupling_size_MHz": 0.189, "highest_NQR_line_MHz": 0.143}, "O1": {"Vzz_1e21_V_per_m2": 16.6, "asymmetry": 0.23, "isotope": "17O", "quadrupole_coupling_size_MHz": 10.3, "highest_NQR_line_MHz": 3.05}, "O2": {"Vzz_1e21_V_per_m2": -14.3, "asymmetry": 0.39, "isotope": "17O", "quadrupole_coupling_size_MHz": 8.83, "highest_NQR_line_MHz": 2.58}, "O3": {"Vzz_1e21_V_per_m2": -16.0, "asymmetry": 0.99, "isotope": "17O", "quadrupole_coupling_size_MHz": 9.91, "highest_NQR_line_MHz": 2.63}, "O4": {"Vzz_1e21_V_per_m2": -22.4, "asymmetry": 0.63, "isotope": "17O", "quadrupole_coupling_size_MHz": 13.9, "highest_NQR_line_MHz": 3.9}, "O5": {"Vzz_1e21_V_per_m2": -21.9, "asymmetry": 0.71, "isotope": "17O", "quadrupole_coupling_size_MHz": 13.6, "highest_NQR_line_MHz": 3.76}, "N1": {"Vzz_1e21_V_per_m2": -6.01, "asymmetry": 0.6, "Vzz_axis": "at 89° to the line to its nearest atom, an H", "isotope": "14N", "quadrupole_coupling_size_MHz": 2.97, "highest_NQR_line_MHz": 2.68}, "N2": {"Vzz_1e21_V_per_m2": -2.64, "asymmetry": 0.05, "Vzz_axis": "at 60° to its shortest bond (to O)", "isotope": "14N", "quadrupole_coupling_size_MHz": 1.31, "highest_NQR_line_MHz": 0.995}, "S": {"Vzz_1e21_V_per_m2": -19.9, "asymmetry": 0.34, "isotope": "33S", "quadrupole_coupling_size_MHz": 33.4, "highest_NQR_line_MHz": 17.0}}}, "structure": {"cell": {"a": 7.03, "b": 10.074, "c": 10.265, "alpha": 66.03, "beta": 76.12, "gamma": 73}, "sites": [["C", "2i", 0.0307, 0.1888, 0.3525], ["C", "2i", 0.1954, 0.379, 0.7485], ["C", "2i", 0.2259, 0.2383, 0.8782], ["C", "2i", 0.2371, 0.8555, 0.9207], ["C", "2i", 0.2471, 0.9681, 0.964], ["C", "2i", 0.2442, 0.5914, 0.9639], ["C", "2i", 0.2553, 0.7083, 0.0154], ["C", "2i", 0.2736, 0.9324, 0.1059], ["C", "2i", 0.2791, 0.6719, 0.1573], ["C", "2i", 0.2866, 0.7855, 0.198], ["C", "2i", 0.4132, 0.1756, 0.3636], ["H", "2i", 0.0694, 0.2497, 0.2383], ["H", "2i", 0.0737, 0.069, 0.3763], ["H", "2i", 0.0675, 0.4588, 0.7783], ["H", "2i", 0.1287, 0.7768, 0.6124], ["H", "2i", 0.1001, 0.6239, 0.9233], ["H", "2i", 0.168, 0.3631, 0.6563], ["H", "2i", 0.2019, 0.1236, 0.7614], ["H", "2i", 0.2128, 0.8856, 0.8106], ["H", "2i", 0.2627, 0.378, 0.0357], ["H", "2i", 0.2813, 0.0159, 0.1432], ["H", "2i", 0.2893, 0.5592, 0.234], ["H", "2i", 0.3268, 0.4277, 0.7173], ["H", "2i", 0.3644, 0.5885, 0.8734], ["H", "2i", 0.4226, 0.2522, 0.2519], ["H", "2i", 0.4352, 0.0614, 0.3705], ["H", "2i", 0.4792, 0.8153, 0.5813], ["O", "2i", 0.1463, 0.1222, 0.6019], ["O", "2i", 0.2496, 0.2394, 0.9935], ["O", "2i", 0.262, 0.4515, 0.0767], ["O", "2i", 0.2869, 0.6266, 0.4357], ["O", "2i", 0.3524, 0.8421, 0.3773], ["N", "2i", 0.2256, 0.1123, 0.8609], ["N", "2i", 0.3098, 0.7487, 0.347], ["S", "2i", 0.1673, 0.2343, 0.4495]], "relaxed_in": "r²SCAN+rVV10", "starting_structure": "a measured one from the Crystallography Open Database"}, "ground_state": {"method": "r²SCAN+rVV10", "program": "dft", "energy_above_hull_meV_per_atom": 276, "magnetic_order": "none"}, "notes_on_the_results": {"notes": ["By Löwdin's projections, N1's p orbital along the axis of Vzz holds 1.56 electrons, and the two across it 1.25 each on average; N2's p orbital along the axis of Vzz holds 1.13 electrons, and the two across it 1.06 each on average. These counts move charge from anions to cations, so they compare only between sites with like neighbours, and to about 0.03 electron. In our tests such counts followed large changes of a gradient, but not always those of about 10%.", "Where the asymmetry is near 1, Vzz's sign and axis say little.", "The remaining notes are on the crystal's structure and ground state.", "Its volume ends 5% smaller than in the measured structure from which it began. The calculation leaves out thermal and zero-point expansion."]}, "run_times": {"this_property": ["r²SCAN+rVV10 single point with electric field gradients (70 atoms, 72 k-points): 44 s on 16 vCPUs (Intel Xeon).", "r²SCAN+rVV10 single point (70 atoms, 72 k-points): 44 s on 16 vCPUs (AMD EPYC).", "Together these used 23 vCPU-minutes."]}}